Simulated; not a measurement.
{"formula": "Ba3Ti3O6(BO3)2", "space_group": "P-62m", "property": "Seebeck coefficient against doping and temperature", "of": {"carriers": "electrons"}, "method": {"name": "Boltzmann equation at a constant relaxation time, on r²SCAN's bands with spin–orbit coupling", "program": "The DFT code and BoltzTraP2 26.3.1"}, "notes": ["BoltzTraP2 interpolated the bands from 66 k-points that symmetry leaves distinct, and misses further points near the edges by about 3 meV.", "Each mass is that of one parabolic band with as many electrons and the same conductivity or Seebeck coefficient.", "While one sign of carrier conducts, the coefficient depends on how the relaxation time changes with energy, and not on its length. The second set of values has scattering in proportion to the density of states, which in doped crystals missed measurements by more, nearly always falling short, and sometimes had the wrong sign.", "The highest power factor is sought among the dopings of 10¹⁷ to 10²¹ per cm³ that give the coefficient the carriers' own sign, and leave the Fermi level within 0.5 eV of the gap.", "Doping only moves the Fermi level in the static crystal's bands, which is crude at 10²¹ per cm³. Phonon drag and polarons are left out, and whether the crystal can be so doped or so heated isn't calculated.", "The remaining notes are on the crystal's structure and ground state.", "The gap in r²SCAN is typically 20 to 30% too narrow, by our tests."], "caution": "Some of these results are doubtful; see the notes after them.", "values": {"net_doping_per_cm3": [1e+18, 1e+19, 1e+20, 1e+21], "seebeck_coefficient_microvolt_per_K": {"300 K": [-546, -350, -172, -45], "600 K": [-644, -446, -253, -74], "900 K": [-687, -488, -292, -101]}, "seebeck_coefficient_with_scattering_by_density_of_states_microvolt_per_K": {"300 K": [-475, -280, -108, -71], "600 K": [-593, -396, -212, -92], "900 K": [-660, -463, -271, -101]}, "seebeck_coefficient_by_axis_microvolt_per_K": {"a": {"300 K": [-518, -321, -134, 38], "600 K": [-582, -383, -185, 20], "900 K": [-616, -418, -219, -31]}, "c": {"300 K": [-558, -362, -186, -52], "600 K": [-660, -462, -268, -81], "900 K": [-699, -500, -303, -106]}}, "conductivity_over_relaxation_time_1e18_per_ohm_m_s": {"300 K": [0.023, 0.23, 2.1, 16], "600 K": [0.019, 0.19, 1.8, 15], "900 K": [0.017, 0.17, 1.6, 14]}, "conductivity_over_relaxation_time_by_axis_1e18_per_ohm_m_s": {"a": {"300 K": [0.0099, 0.098, 0.83, 1.7], "600 K": [0.0058, 0.057, 0.5, 1.5], "900 K": [0.0037, 0.036, 0.33, 1.3]}, "c": {"300 K": [0.048, 0.48, 4.7, 44], "600 K": [0.045, 0.45, 4.5, 42], "900 K": [0.043, 0.43, 4.2, 38]}}, "fermi_level_above_the_conduction_band_bottom_eV": {"300 K": [-0.1, -0.04, 0.04, 0.19], "600 K": [-0.26, -0.14, -0.01, 0.19], "900 K": [-0.44, -0.26, -0.08, 0.17]}, "conductivity_mass_in_electron_masses": {"300 K": [1.2, 1.3, 1.3, 1.8], "600 K": [1.5, 1.5, 1.5, 1.9], "900 K": [1.7, 1.7, 1.7, 2.1]}, "seebeck_mass_in_electron_masses": {"300 K": [1.5, 1.5, 1.6, 1.5], "600 K": [1.6, 1.6, 1.6, 1.3], "900 K": [1.5, 1.5, 1.5, 1.2]}, "highest_power_factor_over_relaxation_time_1e10_W_per_m_K2_s": {"300 K": 6.9, "600 K": 15, "900 K": 19}, "doping_at_that_power_factor_per_cm3": {"300 K": 3e+20, "600 K": 3e+20, "900 K": 4e+20}, "seebeck_coefficient_at_that_power_factor_microvolt_per_K": {"300 K": -116, "600 K": -166, "900 K": -180}, "gap_of_these_bands_eV": 2.63}, "structure": {"cell": {"a": 8.8, "c": 3.814}, "sites": [["Ba", "3f", 0.4041, 0, 0], ["Ti", "3g", 0.7657, 0, 0.5], ["B", "2d", "1/3", "2/3", 0.5], ["O", "3f", 0.7363, 0, 0], ["O", "3g", 0.1855, 0, 0.5], ["O", "6k", 0.1858, 0.6813, 0.5]], "relaxed_in": "r²SCAN", "starting_structure": "a measured one from the Crystallography Open Database"}, "ground_state": {"method": "r²SCAN", "program": "dft", "energy_above_hull_meV_per_atom": 14, "magnetic_order": "none"}, "notes_on_the_results": {"notes": ["The bands have a gap of 2.63 eV, against a gap of 2.64 eV without spin–orbit coupling.", "Within 0.3 eV of their bottom, the conduction bands have minima at Γ (one valley).", "The values without an axis are for grains of all orientations side by side. It can conduct under 5% as well in the plane of a and b as it does at best, so the coefficient there is of little use."], "on_the_method": {"known_error": "In our only tests with gaps over 1 eV in r²SCAN, on three oxides and TiCoSb, whose gaps reach 2.2 eV, it fell short of all 14 measured coefficients, typically by a third."}}, "run_times": {"this_property": ["r²SCAN+SOC single point with band energies, 2 runs (20 atoms, 54 k-points): 38 s (bands at 30 k-points) and 66 s (bands at 76 k-points) on 16 vCPUs (AMD EPYC).", "BoltzTraP2, band interpolation and Boltzmann transport (20 atoms, 34 bands, 66 irreducible k-points): 11 s on 4 vCPUs (AMD EPYC).", "BoltzTraP2, band interpolation and search for valleys (20 atoms, 34 bands, 66 irreducible k-points): 3 s on 4 vCPUs (AMD EPYC).", "Together these used 29 vCPU-minutes."]}}